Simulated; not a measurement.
{"formula": "LiBa2CoH6", "space_group": "P-3m1", "property": "orbital make-up of the electronic states", "method": {"name": "r²SCAN, with Löwdin's projections of the states", "program": "our DFT code", "known_error": "In our tests on 61 crystals, our DFT code and VASP agreed within 0.05 eV on a centre and 1 point on a share nine times in ten, but another choice of orbitals often changes a share by 10 to 60% of itself, and typically moves a centre by 0.1 eV, or by 0.3 for an early metal's d and 0.7 for a metal's p."}, "notes": ["Our DFT code projects the states on free atoms' orbitals, made orthogonal by Löwdin's method, and our own script averages over energy, so counts and shares are approximate.", "A shell's centre is the mean energy of the middle 80% of its filled states, over all its element's atoms, and its marks are the means around their 10% and 90% points. Its count includes its share of the bonds, so a formally empty shell has one too.", "Energies are from the valence-band top, and states are counted down to −12 eV, or −17 for Ba 5p. A shell may have gaps between its marks, so its centre is a mean and needn't be a level. Weight in a distant band can pull a mark far out, and the centre too.", "The shares of the highest filled and the lowest empty state are means over any states that are degenerate with them. Those within 0.3 eV can differ, since a flatter band nearby can outweigh that state.", "The rest of the states lies in shells that aren't named, such as most elements' outer s, or in no orbital, as between the atoms. Most metals' empty p shells aren't projected on, so their neighbours' counts and shares take in part of that weight.", "The empty d shell of Ba is projected on for the shares, and not for the counts.", "The d shell of Ba is wide enough to take in part of the neighbours' states, so its weight in the filled states can be too high.", "These states are calculated without spin–orbit coupling, which would split Ba 5p.", "The remaining notes are on the crystal's structure and ground state.", "r²SCAN can choose the wrong magnetic order, or give one to a crystal that really has none.", "r²SCAN puts the magnetic metals Cr, Fe and Co too low in energy beside many of their compounds, so this crystal's energy above the hull may be too high."], "caution": "The crystal's structure or ground state is in some doubt; see the notes after the results.", "values": {"filled_shells": {"Ba 5p": {"electrons_per_atom": 6.0, "centre_eV": -14.31, "lower_mark_eV": -14.7, "upper_mark_eV": -13.6}, "Co 3d": {"electrons_per_atom": 8.0, "centre_eV": -1.97, "lower_mark_eV": -4.8, "upper_mark_eV": -1.1}, "H 1s": {"electrons_per_atom": 1.5, "centre_eV": -4.66, "lower_mark_eV": -6.3, "upper_mark_eV": -2.9}}, "shares_within_0.3_eV_of_the_valence_band_top_percent": {"Co 3d": 39, "H 1s": 37, "Ba 5d": 19, "the rest": 4}, "shares_within_0.3_eV_of_the_conduction_band_bottom_percent": {"Ba 5d": 71, "Co 3d": 16, "H 1s": 2, "the rest": 11}, "shares_of_the_highest_filled_state_percent": {"H 1s": 43, "Co 3d": 40, "Ba 5d": 13, "the rest": 4}, "shares_of_the_lowest_empty_state_percent": {"Ba 5d": 85, "Co 3d": 6, "the rest": 9}}, "structure": {"cell": {"a": 5.563, "c": 4.706}, "sites": [["Li", "1a", 0, 0, 0], ["Ba", "2d", "1/3", "2/3", 0.2586], ["Co", "1b", 0, 0, 0.5], ["H", "6i", 0.1501, 0.8499, 0.721]], "relaxed_in": "r²SCAN", "starting_structure": "a calculated one from the Alexandria database"}, "ground_state": {"method": "r²SCAN", "program": "our DFT code", "energy_above_hull_meV_per_atom": 25, "magnetic_order": "antiferromagnetic"}, "notes_on_the_results": {"notes": ["The highest energy at which Ba 5p holds most of the states is −13.90 eV, and the next band begins 5.95 eV above that.", "The remaining notes are on the crystal's structure and ground state.", "A non-collinear magnetic order, of which none was calculated, is likely to be lower.", "Without a U, the gap in r²SCAN of a compound with moments on an open d shell can be several times too narrow."]}, "run_times": {"this_property": ["Our DFT code, r²SCAN single point with density of states, 2 runs (20 atoms, 108 k-points, 720-point k-mesh for the density of states, spin-polarised): 39 s to 1.8 min each on 16 vCPUs.", "Of these, the runs added for the analysis of the shells (methods run: r²SCAN) used 10 vCPU-minutes.", "Of these, the runs added for the analysis of the band edges (methods run: r²SCAN) used 28 vCPU-minutes.", "A calculation may also rest on runs that weren't added for it."]}}